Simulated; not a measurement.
{"formula": "LaScS3", "space_group": "Pnma", "property": "band gap under pressure", "method": {"name": "r²SCAN, from cells of slightly less and more volume with the shape and atoms relaxed, at 0 K", "program": "dft", "known_error": "In our tests of r²SCAN on nine mostly stiff crystals without moments, the gap's dE/d ln V was on average 1.0 eV from the measured one and its dE/dP 7 meV per GPa, though a soft crystal's error per GPa can be many times that."}, "notes": ["The remaining notes are on the crystal's structure and ground state.", "The gap in r²SCAN is typically 20 to 30% too narrow, by our tests."], "caution": "Some of these results are doubtful; see the notes after them.", "structure": {"cell": {"a": 7.205, "b": 9.639, "c": 6.588}, "sites": [["La", "4c", 0.0929, 0.25, 0.4677], ["Sc", "4a", 0, 0, 0], ["S", "4c", 0.468, 0.25, 0.6172], ["S", "8d", 0.1897, 0.558, 0.6825]], "relaxed_in": "r²SCAN", "starting_structure": "a calculated one from the Materials Project"}, "values": {"gap_slope_with_pressure_meV_per_GPa": -9.4, "gap_slope_with_log_volume_eV": 0.74, "least_direct_gap_slope_with_log_volume_eV": 0.74, "hydrostatic_bulk_modulus_GPa": 78.1}, "ground_state": {"method": "r²SCAN", "program": "dft", "energy_above_hull_meV_per_atom": 0, "band_gap_eV": 2.06, "magnetic_order": "none"}, "notes_on_the_results": {"notes": ["With 2% less and more volume (steps of 0.02 in ln V), and the shape and atoms relaxed, the pressure changes by +1.62 and −1.51 GPa, which is a bulk modulus of 78.1 GPa. Each 1% of volume changes a by 0.20%, b by 0.33% and c by 0.47%.", "The r²SCAN gap changes by −17 meV when squeezed and by +13 meV when stretched, so dE/d ln V is 0.74 eV and dE/dP is −9.4 meV per GPa.", "The gap stays direct, so the least direct gap has nearly the same slope.", "A slope of under 1 eV in the volume is within the method's error, so even its sign is unsure."]}, "run_times": {"this_property": ["r²SCAN relaxation in a fixed cell, 8 runs (20 atoms, 90 k-points): from 11 s (1 step) to 25 s (4 steps) on 16 vCPUs (AMD EPYC), summing to 2.3 min.", "r²SCAN single point with band energies, 3 runs (20 atoms, 24 k-points, bands at 52 k-points): 16 to 21 s each on 16 vCPUs (AMD EPYC), summing to 53 s.", "Together these used 51 vCPU-minutes."]}}